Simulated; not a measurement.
{"series": "on bare Ni(111): TiL₄ dissociates at its bond to L", "what_changes": "the ligand L", "about": "These values are gathered from the members' own records, and the series may have further members that aren't given here. A pair of members is compared in the methods that have both. The methods disagree on it if two put it in opposite orders, each by more than any stated margin, and it's otherwise too close to tell if one is within that margin. Signs are counted likewise. A percentage is null where the mean size is within the margin. Agreement between methods doesn't show that they're right.", "quantities": [{"quantity": "the barrier from the lowest earlier minimum on the surface to the saddle, in eV", "methods_and_checks": ["Plane-wave PAW DFT on slabs in the DFT code, with no zero-point terms. A learned potential proposed the structures, r²SCAN+rVV10 converged them, and any other method is a single point on those. This sort of step missed our check against measurements. Against 10 barriers from the gas to the dissociation of H₂, CH₄ and NH₃ on elemental metals, derived from experiments, r²SCAN+rVV10 was off by 0.34 eV on average (55% of their mean size), and too low in 9. Of 24 differences over 0.3 eV between those cases, r²SCAN+rVV10 had the right sign in 24, and was off by 0.26 eV (35%) on average. Most of the references are for a rigid face, where ours relaxes. That of H₂ on Ru is on the way in from the gas, where ours is a later saddle. No precursor was checked. The methods' agreement is therefore also counted without them."], "members": [{"member": "Cl", "r²SCAN+rVV10": 0.19, "rev-vdW-DF2": 0.12, "RPBE": 0.08}, {"member": "NMe₂", "note": "Its own record lists a doubt.", "r²SCAN+rVV10": 0.6, "rev-vdW-DF2": 0.49, "RPBE": 0.43}], "agreement": {"margin": 0.03, "rev-vdW-DF2 against r²SCAN+rVV10": {"on_each_member's_sign": {"agree": 2, "disagree": 0}, "on_each_pair's_order": {"agree": 1, "disagree": 0}, "mean_difference": -0.09, "mean_absolute_difference_as_percent_of_the_mean_size": 22.8, "mean_absolute_difference_in_changes_between_members_as_percent_of_their_mean_size": 9.8}, "RPBE against r²SCAN+rVV10": {"on_each_member's_sign": {"agree": 2, "disagree": 0}, "on_each_pair's_order": {"agree": 1, "disagree": 0}, "mean_difference": -0.14, "mean_absolute_difference_as_percent_of_the_mean_size": 35.4, "mean_absolute_difference_in_changes_between_members_as_percent_of_their_mean_size": 14.6}}}, {"quantity": "the largest rise on the whole way from the reactants to the products, any desorption included, in eV", "methods_and_checks": ["Plane-wave PAW DFT on slabs in the DFT code, with no zero-point terms. A learned potential proposed the structures, r²SCAN+rVV10 converged them, and any other method is a single point on those. This sort of step missed our check against measurements. Against 10 barriers from the gas to the dissociation of H₂, CH₄ and NH₃ on elemental metals, derived from experiments, r²SCAN+rVV10 was off by 0.34 eV on average (55% of their mean size), and too low in 9. Of 24 differences over 0.3 eV between those cases, r²SCAN+rVV10 had the right sign in 24, and was off by 0.26 eV (35%) on average. Most of the references are for a rigid face, where ours relaxes. That of H₂ on Ru is on the way in from the gas, where ours is a later saddle. No precursor was checked. The methods' agreement is therefore also counted without them."], "members": [{"member": "Cl", "r²SCAN+rVV10": 0.19, "rev-vdW-DF2": 0.12, "RPBE": 0.08}, {"member": "NMe₂", "note": "Its own record lists a doubt.", "r²SCAN+rVV10": 0.6, "rev-vdW-DF2": 0.49, "RPBE": 1.82}], "agreement": {"margin": 0.03, "rev-vdW-DF2 against r²SCAN+rVV10": {"on_each_member's_sign": {"agree": 2, "disagree": 0}, "on_each_pair's_order": {"agree": 1, "disagree": 0}, "mean_difference": -0.09, "mean_absolute_difference_as_percent_of_the_mean_size": 22.8, "mean_absolute_difference_in_changes_between_members_as_percent_of_their_mean_size": 9.8}, "RPBE against r²SCAN+rVV10": {"on_each_member's_sign": {"agree": 2, "disagree": 0}, "on_each_pair's_order": {"agree": 1, "disagree": 0}, "mean_difference": 0.555, "mean_absolute_difference_as_percent_of_the_mean_size": 168.4, "mean_absolute_difference_in_changes_between_members_as_percent_of_their_mean_size": 324.4}}}, {"quantity": "the saddle's energy from the gas, in eV", "methods_and_checks": ["Plane-wave PAW DFT on slabs in the DFT code, with no zero-point terms. A learned potential proposed the structures, r²SCAN+rVV10 converged them, and any other method is a single point on those. This sort of step missed our check against measurements. Against 10 barriers from the gas to the dissociation of H₂, CH₄ and NH₃ on elemental metals, derived from experiments, r²SCAN+rVV10 was off by 0.34 eV on average (55% of their mean size), and too low in 9. Of 24 differences over 0.3 eV between those cases, r²SCAN+rVV10 had the right sign in 24, and was off by 0.26 eV (35%) on average. Most of the references are for a rigid face, where ours relaxes. That of H₂ on Ru is on the way in from the gas, where ours is a later saddle. No precursor was checked. The methods' agreement is therefore also counted without them."], "members": [{"member": "Cl", "r²SCAN+rVV10": -2.49, "rev-vdW-DF2": -1.84, "RPBE": 0.09}, {"member": "NMe₂", "note": "Its own record lists a doubt.", "r²SCAN+rVV10": -1.87, "rev-vdW-DF2": -1.46, "RPBE": 1.82}], "agreement": {"margin": 0.03, "rev-vdW-DF2 against r²SCAN+rVV10": {"on_each_member's_sign": {"agree": 2, "disagree": 0}, "on_each_pair's_order": {"agree": 1, "disagree": 0}, "mean_difference": 0.53, "mean_absolute_difference_as_percent_of_the_mean_size": 24.3, "mean_absolute_difference_in_changes_between_members_as_percent_of_their_mean_size": 38.7}, "RPBE against r²SCAN+rVV10": {"on_each_member's_sign": {"agree": 0, "disagree": 2}, "on_each_pair's_order": {"agree": 1, "disagree": 0}, "mean_difference": 3.14, "mean_absolute_difference_as_percent_of_the_mean_size": 143.8, "mean_absolute_difference_in_changes_between_members_as_percent_of_their_mean_size": 179.0}}}, {"quantity": "the adsorption energy, in eV", "methods_and_checks": ["Plane-wave PAW DFT on slabs in the DFT code, with no zero-point terms. A learned potential proposed the structures, r²SCAN+rVV10 converged them, and any other method is a single point on those. This sort of step missed our check against measurements. Against 10 barriers from the gas to the dissociation of H₂, CH₄ and NH₃ on elemental metals, derived from experiments, r²SCAN+rVV10 was off by 0.34 eV on average (55% of their mean size), and too low in 9. Of 24 differences over 0.3 eV between those cases, r²SCAN+rVV10 had the right sign in 24, and was off by 0.26 eV (35%) on average. Most of the references are for a rigid face, where ours relaxes. That of H₂ on Ru is on the way in from the gas, where ours is a later saddle. No precursor was checked. The methods' agreement is therefore also counted without them."], "members": [{"member": "Cl", "r²SCAN+rVV10": -2.69, "rev-vdW-DF2": -1.95, "RPBE": 0.01}, {"member": "NMe₂", "note": "Its own record lists a doubt.", "r²SCAN+rVV10": -2.46, "rev-vdW-DF2": -1.94, "RPBE": 1.39}], "agreement": {"margin": 0.03, "rev-vdW-DF2 against r²SCAN+rVV10": {"on_each_member's_sign": {"agree": 2, "disagree": 0}, "on_each_pair's_order": {"agree": 0, "disagree": 0, "too_close_to_tell": 1}, "mean_difference": 0.63, "mean_absolute_difference_as_percent_of_the_mean_size": 24.5, "mean_absolute_difference_in_changes_between_members_as_percent_of_their_mean_size": 95.7}, "RPBE against r²SCAN+rVV10": {"on_each_member's_sign": {"agree": 0, "disagree": 1, "too_close_to_tell": 1}, "on_each_pair's_order": {"agree": 1, "disagree": 0}, "mean_difference": 3.27, "mean_absolute_difference_as_percent_of_the_mean_size": 127.2, "mean_absolute_difference_in_changes_between_members_as_percent_of_their_mean_size": 500.0}}}, {"quantity": "the reaction energy, in eV", "methods_and_checks": ["Plane-wave PAW DFT on slabs in the DFT code, with no zero-point terms. A learned potential proposed the structures, r²SCAN+rVV10 converged them, and any other method is a single point on those. This sort of step missed our check against measurements. Against 10 barriers from the gas to the dissociation of H₂, CH₄ and NH₃ on elemental metals, derived from experiments, r²SCAN+rVV10 was off by 0.34 eV on average (55% of their mean size), and too low in 9. Of 24 differences over 0.3 eV between those cases, r²SCAN+rVV10 had the right sign in 24, and was off by 0.26 eV (35%) on average. Most of the references are for a rigid face, where ours relaxes. That of H₂ on Ru is on the way in from the gas, where ours is a later saddle. No precursor was checked. The methods' agreement is therefore also counted without them."], "members": [{"member": "Cl", "r²SCAN+rVV10": -2.76, "rev-vdW-DF2": -2.05, "RPBE": -0.2}, {"member": "NMe₂", "note": "Its own record lists a doubt.", "r²SCAN+rVV10": -2.49, "rev-vdW-DF2": -2.03, "RPBE": 1.22}], "agreement": {"margin": 0.03, "rev-vdW-DF2 against r²SCAN+rVV10": {"on_each_member's_sign": {"agree": 2, "disagree": 0}, "on_each_pair's_order": {"agree": 0, "disagree": 0, "too_close_to_tell": 1}, "mean_difference": 0.585, "mean_absolute_difference_as_percent_of_the_mean_size": 22.3, "mean_absolute_difference_in_changes_between_members_as_percent_of_their_mean_size": 92.6}, "RPBE against r²SCAN+rVV10": {"on_each_member's_sign": {"agree": 1, "disagree": 1}, "on_each_pair's_order": {"agree": 1, "disagree": 0}, "mean_difference": 3.13, "mean_absolute_difference_as_percent_of_the_mean_size": 119.4, "mean_absolute_difference_in_changes_between_members_as_percent_of_their_mean_size": 425.9}}}]}